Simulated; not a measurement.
{"formula": "KHgPuSe3", "space_group": "Cmcm", "property": "magnetic ground state among collinear orders", "method": {"name": "r²SCAN+rVV10", "program": "dft", "known_error": "On compounds of Ce, Yb and the actinides in our tests, it told rightly whether a magnet has a net moment or is an antiferromagnet in 29 of 41, and gave moments to 30 of 43 that have no magnetic order."}, "notes": ["The moments are spins alone, and a site's is that within a sphere whose radius is about 0.4 of its atom's shortest bond.", "A label such as Se1 counts that element's sites, in the structure's order.", "The values with spin–orbit coupling rest on a further run, with no atom moved and the spins started along c. All the others leave it out. A small change in an actinide's spin doesn't show that the coupling matters little.", "A partly filled 5f shell has several states in r²SCAN, and a calculation can end in one that is up to 0.1 eV per atom above the lowest, with another gap and another ranking of the magnetic orders.", "The moments on plutonium are the spins alone, without the orbital moment, which opposes the spin and is usually as large or larger. The real moments on plutonium, and their order, may be quite different, or they may vanish. With five 5f electrons plutonium's real moment is about 1 μB at most, and with six it is zero, so a larger spin here doesn't mean a larger real moment.", "r²SCAN puts the filled 5f levels of plutonium too high and the empty ones too low, so the real gap may be much wider than r²SCAN's."], "caution": "Some of these results are doubtful; see the notes after them.", "values": {"magnetic_order": "ferromagnetic", "kind_of_order_is_decided_in_this_method": false, "net_moment_μB_per_formula_unit": 5.0, "magnetisation_T": 0.34, "site_moments_μB": {"Pu": 4.87, "Se1": -0.04, "Se2": -0.05}, "with_spin_orbit": {"sizes_of_spin_moments_μB": {"Pu": 4.69}, "net_spin_moment_μB_per_formula_unit": 4.86}, "without_it_on_the_same_k_points": {"sizes_of_spin_moments_μB": {"Pu": 4.87}, "net_spin_moment_μB_per_formula_unit": 5.0}, "list_of_orders": [{"order": "parallel spins", "energy_meV_per_magnetic_atom": 0}, {"order": "spins opposed in none of the Pu–Pu pairs at 4.28 Å, none at 5.57 Å and all at 7.56 Å", "energy_meV_per_magnetic_atom": 0.0}, {"order": "spins opposed in none of the Pu–Pu pairs at 4.28 Å, half at 5.57 Å and none at 7.56 Å", "energy_meV_per_magnetic_atom": 3.3}, {"order": "spins opposed in none of the Pu–Pu pairs at 4.28 Å, half at 5.57 Å and all at 7.56 Å", "energy_meV_per_magnetic_atom": 3.5}, {"order": "spins opposed in all of the Pu–Pu pairs at 4.28 Å, none at 5.57 Å and half at 7.56 Å", "energy_meV_per_magnetic_atom": 11.8}]}, "structure": {"cell": {"a": 4.28, "b": 14.496, "c": 11.145}, "sites": [["K", "4c", 0, 0.2518, 0.25], ["Hg", "4c", 0, 0.5439, 0.25], ["Pu", "4a", 0, 0, 0], ["Se", "4c", 0, 0.9255, 0.25], ["Se", "8f", 0, 0.3653, 0.5494]], "relaxed_in": "r²SCAN+rVV10", "starting_structure": "a calculated one from the Alexandria database"}, "ground_state": {"method": "r²SCAN+rVV10", "program": "dft", "energy_above_hull_meV_per_atom": 14}, "notes_on_the_results": {"notes": ["By their coarse meshes of k-points, the list's energies can be several meV off.", "The magnetic order is undecided, since the lowest states are too close to rank with confidence. One of them has opposed spins and no net moment, and the values are for another.", "This is the lowest state found from nine collinear starts. The list's distances and energies, per Pu, are from rougher runs with fewer k-points, on the structure relaxed from parallel spins. With the full k-points, and relaxed only where that promised a gain, the best other state lies 0.1 meV per Pu higher. The gap depends on the order: in r²SCAN+rVV10 and on the same k-points, another state, with opposed spins and no net moment, has a gap that is 0.06 eV wider. In the rougher runs, an opposed order at +3.5 meV per Pu has a gap in r²SCAN+rVV10 that is 0.22 eV wider than parallel spins'. The list leaves out further states, from +15.7 up."]}}